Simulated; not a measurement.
{"series": "A molecule parts over two of the surface's atoms (the proton's relay: none; the surface: hydroxylated monoclinic ZrO₂(-111), with 2.3 terminal OH, 2.3 bridging OH and 2.3 H₂O per nm²; the atoms to which its halves are drawn: Zr and O)", "what_changes": "the etchant", "about": "These values are gathered from the members' own records, and the series may have further members that aren't given here. A pair of members is compared in the methods that have both. The methods disagree on it if two put it in opposite orders, each by more than any stated margin, and it's otherwise too close to tell if one is within that margin. Signs are counted likewise. A percentage is null where the mean size is within the margin. Agreement between methods doesn't show that they're right.", "quantities": [{"quantity": "the barrier from the lowest earlier minimum on the surface to the saddle, in eV", "methods_and_checks": ["Plane-wave PAW DFT on slabs in VASP 6.6.1, with no zero-point terms. A learned potential proposed the structures, r²SCAN+rVV10 converged them, and any other method is a single point on those. This sort of step hasn't been checked against measurements. Where 17 saddles from the same search were set against experiments, mostly for small molecules on silicon and metals, r²SCAN+rVV10's energy from the gas was off by 0.38 eV on average (70% of their mean size), and too low in 16. These checks, and any counts of repeated searches, are from calculations in our DFT code, another code. The quickest 26 of 28 steps that were searched afresh in both codes had the same sort of outcome, though in one a search found only a part of the path. Their r²SCAN+rVV10 barriers and other energies differed by a mean 0.018 eV (under 2%), and by at most 0.05 eV but for two reaction energies (0.13 and 0.28 eV), whose searches probably found different products. The other 2 weren't compared. RPBE has no dispersion term, so can put a state that dispersion binds, as it does a large adsorbed molecule, far too high. The methods' agreement is therefore also counted without it."], "members": [{"member": "HBr", "r²SCAN+rVV10": 0.07, "HSE06-D3(BJ)": 0.08, "rev-vdW-DF2": 0.09, "RPBE": 0.11}, {"member": "HCl", "note": "A path with no barrier was found."}, {"member": "HF", "r²SCAN+rVV10": 0.04, "HSE06-D3(BJ)": 0.05, "rev-vdW-DF2": 0.06, "RPBE": 0.07}], "agreement": {"margin": 0.03, "all methods but RPBE": {"on_each_member's_sign": {"agree": 2, "disagree": 0}, "on_each_pair's_order": {"agree": 0, "disagree": 0, "too_close_to_tell": 1}}, "all methods": {"on_each_member's_sign": {"agree": 2, "disagree": 0}, "on_each_pair's_order": {"agree": 0, "disagree": 0, "too_close_to_tell": 1}}, "HSE06-D3(BJ) against r²SCAN+rVV10": {"on_each_member's_sign": {"agree": 2, "disagree": 0}, "on_each_pair's_order": {"agree": 0, "disagree": 0, "too_close_to_tell": 1}, "mean_difference": 0.01, "mean_absolute_difference_as_percent_of_the_mean_size": 18.2, "mean_absolute_difference_in_changes_between_members_as_percent_of_their_mean_size": 0.0}, "rev-vdW-DF2 against r²SCAN+rVV10": {"on_each_member's_sign": {"agree": 2, "disagree": 0}, "on_each_pair's_order": {"agree": 0, "disagree": 0, "too_close_to_tell": 1}, "mean_difference": 0.02, "mean_absolute_difference_as_percent_of_the_mean_size": 36.4, "mean_absolute_difference_in_changes_between_members_as_percent_of_their_mean_size": 0.0}, "RPBE against r²SCAN+rVV10": {"on_each_member's_sign": {"agree": 2, "disagree": 0}, "on_each_pair's_order": {"agree": 0, "disagree": 0, "too_close_to_tell": 1}, "mean_difference": 0.035, "mean_absolute_difference_as_percent_of_the_mean_size": 63.6, "mean_absolute_difference_in_changes_between_members_as_percent_of_their_mean_size": 33.3}}}, {"quantity": "the largest rise on the whole way from the reactants to the products, any desorption included, in eV", "methods_and_checks": ["Plane-wave PAW DFT on slabs in VASP 6.6.1, with no zero-point terms. A learned potential proposed the structures, r²SCAN+rVV10 converged them, and any other method is a single point on those. This sort of step hasn't been checked against measurements. Where 17 saddles from the same search were set against experiments, mostly for small molecules on silicon and metals, r²SCAN+rVV10's energy from the gas was off by 0.38 eV on average (70% of their mean size), and too low in 16. These checks, and any counts of repeated searches, are from calculations in our DFT code, another code. The quickest 26 of 28 steps that were searched afresh in both codes had the same sort of outcome, though in one a search found only a part of the path. Their r²SCAN+rVV10 barriers and other energies differed by a mean 0.018 eV (under 2%), and by at most 0.05 eV but for two reaction energies (0.13 and 0.28 eV), whose searches probably found different products. The other 2 weren't compared. RPBE has no dispersion term, so can put a state that dispersion binds, as it does a large adsorbed molecule, far too high. The methods' agreement is therefore also counted without it."], "members": [{"member": "HBr", "r²SCAN+rVV10": 0.07, "HSE06-D3(BJ)": 0.08, "rev-vdW-DF2": 0.09, "RPBE": 0.25}, {"member": "HCl", "note": "No saddle was found.", "r²SCAN+rVV10": 0.0}, {"member": "HF", "r²SCAN+rVV10": 0.04, "HSE06-D3(BJ)": 0.05, "rev-vdW-DF2": 0.06, "RPBE": 0.07}], "agreement": {"margin": 0.03, "all methods but RPBE": {"on_each_member's_sign": {"agree": 2, "disagree": 0}, "on_each_pair's_order": {"agree": 0, "disagree": 0, "too_close_to_tell": 1}}, "all methods": {"on_each_member's_sign": {"agree": 2, "disagree": 0}, "on_each_pair's_order": {"agree": 0, "disagree": 0, "too_close_to_tell": 1}}, "HSE06-D3(BJ) against r²SCAN+rVV10": {"on_each_member's_sign": {"agree": 2, "disagree": 0}, "on_each_pair's_order": {"agree": 0, "disagree": 0, "too_close_to_tell": 1}, "mean_difference": 0.01, "mean_absolute_difference_as_percent_of_the_mean_size": 18.2, "mean_absolute_difference_in_changes_between_members_as_percent_of_their_mean_size": 0.0}, "rev-vdW-DF2 against r²SCAN+rVV10": {"on_each_member's_sign": {"agree": 2, "disagree": 0}, "on_each_pair's_order": {"agree": 0, "disagree": 0, "too_close_to_tell": 1}, "mean_difference": 0.02, "mean_absolute_difference_as_percent_of_the_mean_size": 36.4, "mean_absolute_difference_in_changes_between_members_as_percent_of_their_mean_size": 0.0}, "RPBE against r²SCAN+rVV10": {"on_each_member's_sign": {"agree": 2, "disagree": 0}, "on_each_pair's_order": {"agree": 0, "disagree": 0, "too_close_to_tell": 1}, "mean_difference": 0.105, "mean_absolute_difference_as_percent_of_the_mean_size": 190.9, "mean_absolute_difference_in_changes_between_members_as_percent_of_their_mean_size": 500.0}}}, {"quantity": "the saddle's energy from the gas, in eV", "methods_and_checks": ["Plane-wave PAW DFT on slabs in VASP 6.6.1, with no zero-point terms. A learned potential proposed the structures, r²SCAN+rVV10 converged them, and any other method is a single point on those. This sort of step hasn't been checked against measurements. Where 17 saddles from the same search were set against experiments, mostly for small molecules on silicon and metals, r²SCAN+rVV10's energy from the gas was off by 0.38 eV on average (70% of their mean size), and too low in 16. These checks, and any counts of repeated searches, are from calculations in our DFT code, another code. The quickest 26 of 28 steps that were searched afresh in both codes had the same sort of outcome, though in one a search found only a part of the path. Their r²SCAN+rVV10 barriers and other energies differed by a mean 0.018 eV (under 2%), and by at most 0.05 eV but for two reaction energies (0.13 and 0.28 eV), whose searches probably found different products. The other 2 weren't compared. RPBE has no dispersion term, so can put a state that dispersion binds, as it does a large adsorbed molecule, far too high. The methods' agreement is therefore also counted without it."], "members": [{"member": "HBr", "r²SCAN+rVV10": -0.36, "HSE06-D3(BJ)": -0.39, "rev-vdW-DF2": -0.29, "RPBE": 0.25}, {"member": "HCl", "note": "A path with no barrier was found."}, {"member": "HF", "r²SCAN+rVV10": -0.78, "HSE06-D3(BJ)": -0.72, "rev-vdW-DF2": -0.66, "RPBE": -0.27}], "agreement": {"margin": 0.03, "all methods but RPBE": {"on_each_member's_sign": {"agree": 2, "disagree": 0}, "on_each_pair's_order": {"agree": 1, "disagree": 0}}, "all methods": {"on_each_member's_sign": {"agree": 1, "disagree": 1}, "on_each_pair's_order": {"agree": 1, "disagree": 0}}, "HSE06-D3(BJ) against r²SCAN+rVV10": {"on_each_member's_sign": {"agree": 2, "disagree": 0}, "on_each_pair's_order": {"agree": 1, "disagree": 0}, "mean_difference": 0.015, "mean_absolute_difference_as_percent_of_the_mean_size": 7.9, "mean_absolute_difference_in_changes_between_members_as_percent_of_their_mean_size": 21.4}, "rev-vdW-DF2 against r²SCAN+rVV10": {"on_each_member's_sign": {"agree": 2, "disagree": 0}, "on_each_pair's_order": {"agree": 1, "disagree": 0}, "mean_difference": 0.095, "mean_absolute_difference_as_percent_of_the_mean_size": 16.7, "mean_absolute_difference_in_changes_between_members_as_percent_of_their_mean_size": 11.9}, "RPBE against r²SCAN+rVV10": {"on_each_member's_sign": {"agree": 1, "disagree": 1}, "on_each_pair's_order": {"agree": 1, "disagree": 0}, "mean_difference": 0.56, "mean_absolute_difference_as_percent_of_the_mean_size": 98.2, "mean_absolute_difference_in_changes_between_members_as_percent_of_their_mean_size": 23.8}}}, {"quantity": "the adsorption energy, in eV"}, {"quantity": "the reaction energy, in eV", "methods_and_checks": ["Plane-wave PAW DFT on slabs in VASP 6.6.1, with no zero-point terms. A learned potential proposed the structures, r²SCAN+rVV10 converged them, and any other method is a single point on those. This sort of step hasn't been checked against measurements. Where 17 saddles from the same search were set against experiments, mostly for small molecules on silicon and metals, r²SCAN+rVV10's energy from the gas was off by 0.38 eV on average (70% of their mean size), and too low in 16. These checks, and any counts of repeated searches, are from calculations in our DFT code, another code. The quickest 26 of 28 steps that were searched afresh in both codes had the same sort of outcome, though in one a search found only a part of the path. Their r²SCAN+rVV10 barriers and other energies differed by a mean 0.018 eV (under 2%), and by at most 0.05 eV but for two reaction energies (0.13 and 0.28 eV), whose searches probably found different products. The other 2 weren't compared. RPBE has no dispersion term, so can put a state that dispersion binds, as it does a large adsorbed molecule, far too high. The methods' agreement is therefore also counted without it."], "members": [{"member": "HBr", "note": "Its path ends as Br (on 1 Zr) + H (on 1 O). It's to the lowest product found. The path's own is -1.66 eV in r²SCAN+rVV10.", "r²SCAN+rVV10": -1.71, "HSE06-D3(BJ)": -1.89, "rev-vdW-DF2": -1.46, "RPBE": -0.82}, {"member": "HCl", "note": "Its path ends as Cl (on 1 Zr) + H (on 1 O). It's to the lowest product found. The path's own is -1.56 eV in r²SCAN+rVV10.", "r²SCAN+rVV10": -1.63, "HSE06-D3(BJ)": -1.74, "rev-vdW-DF2": -1.38, "RPBE": -0.77}, {"member": "HF", "note": "Its path ends as F (on 1 Zr) + H (on 1 O). It's to the lowest product found. The path's own is -1.63 eV in r²SCAN+rVV10.", "r²SCAN+rVV10": -1.7, "HSE06-D3(BJ)": -1.65, "rev-vdW-DF2": -1.44, "RPBE": -0.93}], "agreement": {"margin": 0.03, "all methods but RPBE": {"on_each_member's_sign": {"agree": 3, "disagree": 0}, "on_each_pair's_order": {"agree": 1, "disagree": 1, "too_close_to_tell": 1}}, "all methods": {"on_each_member's_sign": {"agree": 3, "disagree": 0}, "on_each_pair's_order": {"agree": 1, "disagree": 2}}, "HSE06-D3(BJ) against r²SCAN+rVV10": {"on_each_member's_sign": {"agree": 3, "disagree": 0}, "on_each_pair's_order": {"agree": 1, "disagree": 1, "too_close_to_tell": 1}, "mean_difference": -0.08, "mean_absolute_difference_as_percent_of_the_mean_size": 6.7, "mean_absolute_difference_in_changes_between_members_as_percent_of_their_mean_size": 287.5}, "rev-vdW-DF2 against r²SCAN+rVV10": {"on_each_member's_sign": {"agree": 3, "disagree": 0}, "on_each_pair's_order": {"agree": 2, "disagree": 0, "too_close_to_tell": 1}, "mean_difference": 0.253, "mean_absolute_difference_as_percent_of_the_mean_size": 15.1, "mean_absolute_difference_in_changes_between_members_as_percent_of_their_mean_size": 12.5}, "RPBE against r²SCAN+rVV10": {"on_each_member's_sign": {"agree": 3, "disagree": 0}, "on_each_pair's_order": {"agree": 2, "disagree": 0, "too_close_to_tell": 1}, "mean_difference": 0.84, "mean_absolute_difference_as_percent_of_the_mean_size": 50.0, "mean_absolute_difference_in_changes_between_members_as_percent_of_their_mean_size": 150.0}}}]}